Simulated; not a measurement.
{"formula": "YPaN2Se", "space_group": "I4mm", "property": "band gap", "method": {"name": "HSE06, without phonons or spin–orbit coupling, but for the values that name the coupling", "program": "dft", "known_error": "In our three tests on gaps that end in an empty f level, HSE06 without spin–orbit coupling lay 0 to 1.1 eV above the measured optical gap."}, "notes": ["The change that spin–orbit coupling makes to the gap is from HSE06 made self-consistent with it.", "Coordinates of k are in the reciprocal axes of the conventional cell.", "The remaining notes are on the crystal's structure and ground state.", "Few compounds of Pa have been made, so a missing competing phase is likelier than usual."], "values": {"band_gap_eV": 2.6, "gap_type": "indirect", "valence_top_at": "Γ", "conduction_bottom_at": "zone-boundary point k = (0, 0, 1)", "least_direct_gap_eV": 2.66, "least_direct_gap_at": "Γ", "band_gap_with_spin_orbit_eV": 2.42, "least_direct_gap_with_spin_orbit_eV": 2.47}, "structure": {"cell": {"a": 3.889, "c": 12.154}, "sites": [["Y", "2a", 0, 0, 0], ["Pa", "2a", 0, 0, 0.3203], ["N", "4b", 0, 0.5, 0.4003], ["Se", "2a", 0, 0, 0.6567]], "relaxed_in": "r²SCAN", "starting_structure": "a calculated one from the Alexandria database"}, "ground_state": {"method": "r²SCAN", "program": "dft", "energy_above_hull_meV_per_atom": 0, "band_gap_eV": 1.94, "band_gap_with_spin_orbit_eV": 1.74, "magnetic_order": "none"}, "run_times": {"this_property": ["HSE06 single point with band energies, 2 runs (5 atoms): 14 s (75 k-points, bands at 2 k-points) and 50 s (147 k-points, bands at 7 k-points) on 16 vCPUs.", "HSE06+SOC single point with band energies (5 atoms, 75 k-points, bands at 2 k-points): 83 s on 16 vCPUs (Intel Xeon).", "Together these used 39 vCPU-minutes."]}}